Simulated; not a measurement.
{"material": "amorphous SiO₂/largely crystalline HfO₂ with an oxide layer of 50% B and 50% Zr", "family": "dipole layers between amorphous silica and largely crystalline hafnia", "design": {"dopant": "B", "codopant": "Zr", "share": 50}, "added_cations_1e14_per_cm2": {"B": 3.63, "Zr": 3.63}, "method": "Learned potentials made this structure. NEP89 quenched the two films, and PET-MAD relaxed them, and then, with every mass set to 25 u, melted the middle of the stack at 5000 K, held it at 3200 K for 4.5 ps, cooled it to 1400 K in 9 ps and then to 100 K, and relaxed it. r²SCAN at 500 eV (PAW, Γ point, dipole correction) then relaxed it for up to 12 steps, towards 0.12 eV/Å. Atoms tagged 0 stayed where the potentials put them, and those tagged 2 moved as one body. The undoped stacks' and crystalline oxides' values were calculated beforehand in the DFT code, with the same PAW files. A threshold shift is the vacuum step of a blank, which is the same stack with a layer of HfO₂, less this stack's.", "check_against_measurements": "This method missed its check: for six elements, differences between mean shifts were 0.32 V off, where 0.25 was allowed and predicting no change gives 0.44. That supports a large change's direction, and not its size. The other quantities are unchecked. No measured shift was compared for B. No measured shift was compared for Zr.", "limits": "There is no silicon channel, gate metal or fixed charge, and the layer was put at the interface by hand. The potentials have no explicit long-range electrostatics. PET-MAD's energies favour large dipoles more than r²SCAN's do, so it probably exaggerates differences between layers. The slab's free faces can set its gap. The melt's height is fixed by an assumed volume for each oxide, which the added thickness mostly repeats.", "note": "This is one small glass. Its step scatters from glass to glass by 0.6 to 1.2 V, depending on the layer, so only the mean of many is a prediction. A state's shares are as the DFT code divides it among the atoms, and another division would give other shares.", "zero_of_the_shifts": "The blank only adds HfO₂ to HfO₂, which should shift nothing, yet its vacuum step lies 0.26 ± 0.05 V from that of the stack with no layer, for an unknown cause. So the zero of these shifts is unsure by about that much, and those from the blank were mostly more negative than the measured ones. This layer's mean shift is negative from the blank and positive from the stack with no layer, so the calculation doesn't show which way it moves a threshold.", "threshold_shift_of_all_cells_V": {"mean": -0.126, "standard_error": 0.064, "cells": 127, "mean_from_the_stack_with_no_layer": 0.138}, "r2SCAN": {"vacuum_step_hafnia_less_silica_eV": -2.042, "slab_gap_eV": 3.982, "highest_filled_state_shares": {"O": 0.93, "Si": 0.0, "Hf": 0.01, "Zr": 0.03, "B": 0.03}, "lowest_empty_state_shares": {"O": 0.41, "Si": 0.0, "Hf": 0.58, "Zr": 0.01, "B": 0.0}, "threshold_shift_V": 0.043, "largest_force_left_eV_per_angstrom": 0.113, "dopants": {"B": {"effective_coordination_number": 2.95, "oxygen_bond_angstrom": 1.373, "share_of_its_oxygens_on_Si": 0.08, "share_of_its_oxygens_on_Hf": 0.25}, "Zr": {"effective_coordination_number": 4.98, "oxygen_bond_angstrom": 2.067, "share_of_its_oxygens_on_Si": 0.05, "share_of_its_oxygens_on_Hf": 0.62}}, "Si_O_Si_bridges": 47, "oxygens_on_one_Si": 2, "O_O_bonds": 0}, "HSE06_on_that_structure": {"vacuum_step_hafnia_less_silica_eV": -2.168, "slab_gap_eV": 5.068}, "structure_from_the_learned_potentials": {"cell_angstrom": [10.5, 10.5, 29.0], "elements": "O O O O Si O O Si O O O Si O O Si O O Si O O O O O O O O O O Si O Si O Si O O Si O Si O O O O Si O Si O O Si O O Si Si Si O O Si O O O O O Si Si O Si Si O Si Si Si O O O O O O O O O O O Hf Hf O Hf Hf O O O O O O O O O O O O O Hf O Hf O Hf O O O Hf O O O O Hf O O O O O Hf O Hf O Hf Hf Hf Hf Hf Hf Hf Hf O O O Hf Hf O O Hf O O O Hf O Hf O O Zr O O Zr O B O O O O B O Zr B O Zr B O O O", "tags": "1011110101001111001100110100100110001000100101010101011100000001010010011121111122212121112221212222221212111222111122121121111121221222222211121111111111111111111111", "positions_angstrom": [[1.338, 1.928, 9.93], [8.316, 8.392, 5.44], [4.525, 4.526, 12.109], [1.383, 0.321, 12.024], [1.335, 1.881, 11.567], [8.749, 4.611, 12.164], [6.318, 6.711, 5.261], [4.136, 3.058, 12.685], [1.421, 1.264, 5.515], [5.116, 1.919, 9.862], [6.534, 1.057, 5.94], [5.37, 5.598, 5.953], [4.091, 9.695, 10.205], [4.344, 5.148, 9.597], [8.653, 8.734, 11.492], [10.39, 2.518, 12.016], [9.181, 1.003, 5.581], [1.27, 0.757, 8.812], [8.119, 9.805, 12.575], [7.713, 2.354, 11.292], [0.269, 9.429, 5.716], [5.67, 9.144, 5.748], [8.151, 7.31, 12.119], [3.285, 7.479, 9.04], [2.613, 5.385, 7.556], [6.628, 5.495, 10.938], [7.86, 4.992, 8.117], [8.038, 2.604, 7.298], [5.021, 5.59, 11.004], [3.978, 0.631, 5.716], [2.709, 4.539, 6.172], [9.081, 6.142, 10.068], [3.602, 8.17, 10.485], [3.137, 3.019, 6.469], [5.168, 0.045, 8.013], [8.206, 8.943, 8.34], [1.14, 9.857, 9.598], [0.126, 0.5, 6.098], [1.202, 4.577, 5.579], [2.591, 0.856, 7.885], [3.56, 0.556, 16.301], [9.595, 8.329, 7.761], [6.825, 8.054, 6.022], [4.618, 7.155, 11.258], [2.78, 1.459, 6.384], [2.644, 2.627, 12.178], [8.992, 4.563, 5.778], [8.129, 5.898, 11.378], [10.44, 6.802, 5.787], [5.331, 1.983, 12.381], [10.389, 5.257, 6.26], [1.138, 9.452, 11.18], [3.793, 6.082, 8.396], [10.261, 8.746, 11.555], [9.444, 3.595, 9.818], [6.259, 1.694, 11.09], [3.939, 5.173, 5.284], [8.042, 10.459, 7.774], [7.034, 8.044, 7.651], [0.086, 0.824, 7.711], [4.993, 6.322, 7.353], [9.786, 8.22, 6.146], [7.77, 4.099, 6.767], [8.202, 8.892, 9.942], [9.235, 4.966, 8.986], [5.127, 0.27, 9.584], [6.305, 4.276, 6.109], [5.329, 0.082, 6.39], [9.087, 3.227, 11.36], [7.97, 1.132, 6.662], [10.423, 5.112, 7.894], [2.292, 8.348, 11.406], [4.644, 7.162, 20.036], [6.173, 3.845, 16.108], [5.726, 7.123, 23.685], [9.829, 5.271, 18.189], [7.174, 0.071, 19.85], [9.818, 3.551, 20.101], [7.486, 1.855, 18.093], [6.238, 0.591, 15.857], [8.488, 1.871, 21.923], [1.768, 8.868, 23.311], [4.355, 0.12, 22.212], [4.682, 5.373, 18.117], [9.602, 3.621, 22.212], [5.995, 5.398, 19.61], [5.766, 5.366, 21.729], [3.476, 3.589, 16.53], [9.841, 0.098, 20.055], [9.863, 7.234, 19.909], [8.168, 7.117, 23.737], [2.916, 0.119, 23.736], [3.239, 5.37, 21.924], [6.054, 6.171, 15.851], [0.475, 7.121, 23.683], [4.645, 0.12, 20.006], [5.726, 3.619, 23.687], [0.518, 8.867, 21.726], [2.916, 3.619, 23.739], [1.768, 5.369, 23.311], [8.167, 0.118, 23.735], [7.02, 8.868, 23.312], [7.43, 5.233, 17.619], [1.768, 1.867, 23.311], [4.651, 3.6, 20.096], [0.516, 5.37, 21.725], [4.817, 8.894, 17.934], [0.797, 8.885, 19.594], [9.272, 7.256, 16.249], [3.239, 1.87, 21.923], [8.49, 8.868, 21.922], [8.488, 5.37, 21.921], [8.746, 7.114, 18.072], [3.002, 5.818, 14.149], [1.884, 0.095, 19.913], [4.274, 3.151, 14.295], [8.167, 3.62, 23.739], [5.766, 1.861, 21.729], [3.331, 0.151, 18.409], [0.516, 1.86, 21.727], [3.285, 3.662, 18.533], [7.142, 7.066, 19.513], [7.019, 1.867, 23.313], [6.063, 8.839, 19.541], [4.96, 2.098, 16.014], [0.738, 5.403, 19.638], [0.788, 1.861, 19.647], [8.697, 3.543, 18.444], [4.353, 3.62, 22.215], [6.082, 1.873, 19.631], [2.916, 7.119, 23.737], [5.767, 8.867, 21.729], [2.26, 1.885, 18.262], [9.605, 0.12, 22.21], [7.019, 5.369, 23.313], [3.239, 8.869, 21.922], [0.476, 3.621, 23.681], [4.354, 7.121, 22.212], [5.726, 0.12, 23.685], [0.475, 0.119, 23.683], [1.805, 3.641, 19.983], [8.633, 0.166, 18.426], [7.163, 3.704, 19.772], [9.604, 7.12, 22.21], [4.794, 1.928, 18.086], [1.887, 7.152, 19.873], [3.304, 7.094, 18.35], [7.447, 8.996, 17.813], [1.193, 7.212, 14.903], [4.276, 5.1, 15.491], [10.077, 9.116, 17.889], [6.607, 5.107, 16.5], [9.942, 1.878, 18.093], [2.152, 5.356, 18.201], [9.388, 9.689, 14.588], [6.428, 0.137, 10.596], [2.395, 6.673, 15.033], [4.134, 9.16, 15.045], [5.927, 9.177, 15.96], [8.225, 9.45, 13.918], [7.182, 8.832, 14.529], [0.128, 8.67, 15.722], [3.116, 9.959, 15.5], [2.265, 8.896, 18.086], [1.797, 9.799, 15.398], [3.18, 6.766, 16.235]]}, "structure_after_r2SCAN": {"cell_angstrom": [10.5, 10.5, 29.0], "elements": "O O O O Si O O Si O O O Si O O Si O O Si O O O O O O O O O O Si O Si O Si O O Si O Si O O O O Si O Si O O Si O O Si Si Si O O Si O O O O O Si Si O Si Si O Si Si Si O O O O O O O O O O O Hf Hf O Hf Hf O O O O O O O O O O O O O Hf O Hf O Hf O O O Hf O O O O Hf O O O O O Hf O Hf O Hf Hf Hf Hf Hf Hf Hf Hf O O O Hf Hf O O Hf O O O Hf O Hf O O Zr O O Zr O B O O O O B O Zr B O Zr B O O O", "tags": "1011110101001111001100110100100110001000100101010101011100000001010010011121111122212121112221212222221212111222111122121121111121221222222211121111111111111111111111", "positions_angstrom": [[1.304, 1.949, 9.905], [8.316, 8.392, 5.44], [4.347, 4.761, 12.187], [1.415, 0.377, 12.011], [1.265, 1.924, 11.536], [8.699, 4.606, 12.162], [6.318, 6.711, 5.261], [3.962, 3.259, 12.688], [1.421, 1.264, 5.515], [5.01, 1.976, 9.839], [6.534, 1.057, 5.94], [5.37, 5.598, 5.953], [3.957, 9.769, 10.15], [4.341, 5.194, 9.631], [8.56, 8.774, 11.527], [10.288, 2.472, 11.989], [9.181, 1.003, 5.581], [1.27, 0.757, 8.812], [7.844, 9.799, 12.537], [7.598, 2.394, 11.273], [0.269, 9.429, 5.716], [5.67, 9.144, 5.748], [8.168, 7.316, 12.152], [3.264, 7.488, 9.018], [2.613, 5.385, 7.556], [6.573, 5.553, 11.015], [7.86, 4.992, 8.117], [8.038, 2.604, 7.298], [4.971, 5.711, 11.032], [3.978, 0.631, 5.716], [2.709, 4.539, 6.172], [9.051, 6.139, 10.073], [3.522, 8.232, 10.444], [3.137, 3.019, 6.469], [5.168, 0.045, 8.013], [8.206, 8.943, 8.34], [1.07, 9.876, 9.611], [0.126, 0.5, 6.098], [1.202, 4.577, 5.579], [2.591, 0.856, 7.885], [2.874, 1.104, 16.315], [9.595, 8.329, 7.761], [6.825, 8.054, 6.022], [4.589, 7.283, 11.239], [2.78, 1.459, 6.384], [2.517, 2.777, 12.12], [8.992, 4.563, 5.778], [8.107, 5.914, 11.39], [10.44, 6.802, 5.787], [5.203, 2.238, 12.38], [10.389, 5.257, 6.26], [1.076, 9.505, 11.198], [3.793, 6.082, 8.396], [10.159, 8.932, 11.648], [9.4, 3.592, 9.817], [6.112, 1.783, 11.105], [3.939, 5.173, 5.284], [8.042, 10.459, 7.774], [7.034, 8.044, 7.651], [0.086, 0.824, 7.711], [4.993, 6.322, 7.353], [9.786, 8.22, 6.146], [7.77, 4.099, 6.767], [8.156, 8.908, 9.952], [9.235, 4.966, 8.986], [5.037, 0.326, 9.574], [6.305, 4.276, 6.109], [5.329, 0.082, 6.39], [9.0, 3.223, 11.345], [7.97, 1.132, 6.662], [10.423, 5.112, 7.894], [2.202, 8.36, 11.373], [3.825, 7.715, 20.069], [5.487, 4.436, 16.182], [4.908, 7.683, 23.722], [9.046, 5.816, 18.269], [6.361, 0.616, 19.859], [9.024, 4.09, 20.146], [6.662, 2.432, 18.132], [5.582, 0.991, 15.99], [7.67, 2.432, 21.96], [0.95, 9.429, 23.348], [3.537, 0.68, 22.249], [3.907, 5.912, 18.168], [8.784, 4.182, 22.249], [5.195, 5.959, 19.668], [4.949, 5.927, 21.766], [2.819, 4.107, 16.479], [9.025, 0.666, 20.094], [9.075, 7.798, 19.963], [7.35, 7.678, 23.774], [2.098, 0.68, 23.773], [2.421, 5.93, 21.96], [5.313, 6.772, 15.921], [-0.343, 7.682, 23.72], [3.827, 0.659, 20.026], [4.908, 4.179, 23.724], [-0.3, 9.428, 21.763], [2.098, 4.179, 23.776], [0.95, 5.929, 23.348], [7.349, 0.679, 23.772], [6.202, 9.429, 23.349], [6.65, 5.847, 17.72], [0.95, 2.428, 23.348], [3.832, 4.152, 20.122], [-0.302, 5.93, 21.762], [4.022, 9.38, 17.956], [0.003, 9.438, 19.629], [8.589, 7.784, 16.365], [2.421, 2.431, 21.96], [7.672, 9.429, 21.959], [7.67, 5.931, 21.958], [7.96, 7.664, 18.153], [2.258, 6.235, 14.139], [1.088, 0.644, 19.913], [3.899, 3.403, 14.298], [7.349, 4.181, 23.776], [4.948, 2.422, 21.766], [2.532, 0.696, 18.405], [-0.302, 2.421, 21.764], [2.507, 4.204, 18.499], [6.343, 7.629, 19.615], [6.201, 2.428, 23.35], [5.244, 9.376, 19.575], [4.39, 2.553, 16.113], [-0.024, 5.947, 19.67], [-0.011, 2.416, 19.666], [7.892, 4.109, 18.5], [3.535, 4.181, 22.252], [5.279, 2.432, 19.684], [2.098, 7.679, 23.774], [4.949, 9.428, 21.766], [1.456, 2.428, 18.252], [8.787, 0.681, 22.247], [6.201, 5.93, 23.35], [2.421, 9.43, 21.959], [-0.342, 4.182, 23.718], [3.536, 7.682, 22.249], [4.908, 0.681, 23.722], [-0.343, 0.68, 23.72], [1.028, 4.186, 19.977], [7.824, 0.724, 18.451], [6.366, 4.265, 19.832], [8.787, 7.68, 22.247], [3.995, 2.471, 18.148], [1.105, 7.701, 19.867], [2.531, 7.632, 18.332], [6.657, 9.488, 17.848], [0.477, 7.655, 14.976], [3.61, 5.561, 15.414], [9.285, 9.705, 17.958], [5.862, 5.708, 16.584], [9.124, 2.434, 18.138], [1.364, 5.895, 18.191], [8.744, 10.102, 14.696], [6.268, 0.204, 10.672], [1.677, 7.096, 15.047], [3.498, 9.691, 15.096], [5.298, 9.552, 15.958], [7.692, 9.722, 13.907], [6.521, 9.298, 14.457], [-0.498, 9.158, 15.847], [2.466, 10.485, 15.525], [1.441, 9.428, 18.059], [1.15, 10.291, 15.416], [2.51, 7.204, 16.211]]}, "run_times": ["melt and quench of 2 cells with the learned potential PET-MAD, 64 runs (166 atoms): 2,030 to 6,661 s each on 4 vCPUs (AMD EPYC, Intel Xeon).", "r²SCAN relaxation, 127 runs (166 atoms): 93 to 760 s each on 16 vCPUs (AMD EPYC, Intel Xeon).", "HSE06 single point, 4 runs (166 atoms): 392 to 608 s each on 16 vCPUs (AMD EPYC)."]}